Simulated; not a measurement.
{"formula": "BaHfF6", "space_group": "Cmme", "property": "point defect", "of": {"defect": "O on F's site", "site": ["F", "8m", 0, 0.0656, 0.1571]}, "method": {"name": "r²SCAN supercell at one k-point, searched from several starting structures in PBEsol, corrected for its size, and set against HSE06's band edges", "program": "VASP 6.6.1, with our DFT code for the band edges and the permittivity, and pydefect 0.10.1 for the correction", "known_error": "Twenty-four acceptors' levels were 0.26 eV from measured ones on average, and mostly too deep; formation energies were 0.5 eV off for Schottky and Frenkel pairs, nearly all in halides, and a like calculation of neutral oxygen vacancies was 0.8 eV off."}, "notes": ["The band edges are HSE06's, by our DFT code, 9.5 eV apart. Aligned by the mean electrostatic potential, HSE06's valence-band top lies 1.04 eV below r²SCAN's, and its conduction-band bottom 0.51 eV above r²SCAN's, whose gap is 7.98 eV with the supercell's settings. These values leave out spin–orbit coupling, which narrows the ground state's gap by 0.13 eV. Unless it is said below, a deep level stays put while those edges move, so its depth changes by that edge's shift.", "The remaining notes are on the crystal's structure and ground state.", "The gap of a halide in r²SCAN is typically 25 to 35% too narrow, by our tests.", "With spin–orbit coupling a gap in r²SCAN is usually too narrow, so it needn't be nearer the real one than the gap without."], "caution": "Some of these results are doubtful; see the notes after them.", "structure": {"cell": {"a": 7.578, "b": 11.487, "c": 5.459}, "sites": [["Ba", "4g", 0, 0.25, 0.4375], ["Hf", "4a", 0.25, 0, 0], ["F", "8m", 0, 0.0656, 0.1571], ["F", "16o", 0.1922, 0.1259, 0.7525]], "relaxed_in": "r²SCAN", "starting_structure": "a calculated one from the Materials Project"}, "values": {"stable_charges": null, "transition_levels": null, "formation_energy_with_fermi_level_at_valence_band_top_eV": null, "formation_energy_with_fermi_level_in_mid_gap_eV": null}, "ground_state": {"method": "r²SCAN", "program": "our DFT code", "energy_above_hull_meV_per_atom": 9, "magnetic_order": "none"}, "notes_on_the_results": {"notes": ["Charges from +3 to −1 were calculated, in a supercell of 96 atoms whose images lie 10.9 Å apart. There, at one mean-value k-point, away from Γ, VASP relaxed 19 defect structures with PBEsol, and then, with r²SCAN, the best at each charge that the defect held. A relaxation stops, often at its first step in the second functional, once it is predicted to gain under 4 meV more in the first or 8 meV in the second, and that gain is counted. One that runs out of steps may have up to 50 meV left. The size correction (after Kumagai and Oba) uses a static permittivity of 8.2 to 13.3 by axis. Of two sites it is on the one that is lowest at a charge of −1, by 0.46 eV in PBEsol. Its other charges were started only there, and on another site its levels may differ.", "The defect's levels aren't settled, since at a charge of +1 a run didn't finish or didn't settle.", "The study goes on without counting those runs of the defect, so none of the numbers below is settled. As the Fermi level rises through the gap, the defect's charge goes from +3 to +2, then +1, then 0, then −1. (+3/+2) lies 0.65 eV above the valence-band top and 8.88 eV below the conduction-band bottom. (+2/+1) lies 1.72 eV above the valence-band top and 7.81 eV below the conduction-band bottom. (+1/0) lies 2.35 eV above the valence-band top and 7.17 eV below the conduction-band bottom. (0/−1) lies 3.66 eV above the valence-band top and 5.87 eV below the conduction-band bottom. A missing state could only deepen the acceptor level.", "At a charge of −1, it has 2 Hf at 2.01 Å, 5 F at 2.33 to 2.73 Å and 1 Ba at 2.56 Å, where F had 2 Hf at 2.21 Å, 5 F at 2.28 to 2.68 Å and 1 Ba at 2.61 Å. At a charge of 0, with one unpaired electron and 78% of the atoms' spin on one O, it has 5 F at 2.05 to 2.70 Å, 2 Hf at 2.17 Å and 1 Ba at 2.77 Å, where F had 2 Hf at 2.21 Å, 5 F at 2.28 to 2.68 Å and 1 Ba at 2.61 Å. At a charge of +1, it has 2 F at 1.50 to 2.64 Å, 1 Hf at 2.09 Å and 1 Ba at 2.73 Å, where F had 2 Hf at 2.21 Å, 5 F at 2.28 to 2.68 Å and 1 Ba at 2.61 Å (of which 1 Hf is now 3.62 Å away and 3 F are now 2.64 to 3.31 Å away), and lies 1.3 Å off the site. At a charge of +2, with one unpaired electron and 77% of the atoms' spin on one O, it has 2 F at 1.42 to 2.25 Å, where F had 2 Hf at 2.21 Å, 5 F at 2.28 to 2.68 Å and 1 Ba at 2.61 Å (of which 1 Ba is now 3.14 Å away, 2 Hf are now 3.30 to 3.35 Å away and 3 F are now 2.68 to 2.93 Å away), and lies 1.8 Å off the site, and 2 F atoms have moved 0.8 to 1.0 Å off their sites. At a charge of +3, it has 3 F at 1.42 to 2.04 Å, where F had 2 Hf at 2.21 Å, 5 F at 2.28 to 2.68 Å and 1 Ba at 2.61 Å (of which 1 Ba is now 3.74 Å away, 2 Hf are now 3.44 to 4.12 Å away and 3 F are now 2.94 to 3.80 Å away), and lies 2.6 Å off the site, and one F atom has moved 1.5 Å off its site.", "Formation energy, not settled: 1.00 eV with the Fermi level in mid-gap (−2.61 eV at the valence-band top and −3.77 eV at the conduction-band bottom), under the conditions of growth that favour the defect most, with chemical potentials, counted from the elements at 0 K, of −1.10 eV for O and −2.79 eV for F, in equilibrium with O₂ gas at 1000 K and 1 bar, solid HfF₄ (structure by analogy) and solid HfO₂ from the Materials Project. Where the energy is below zero, the defect would form until it had moved the Fermi level.", "At a charge of 0 the defect can capture an electron from the conduction-band bottom, which frees 5.87 eV. Its luminescence isn't settled, since its levels aren't, so these numbers are only for information. The atoms then move, by 4.7 amu^½ Å in mass-weighted distance, and give 2.26 eV to phonons, so the emission peaks at 3.60 eV. Of that relaxation, 0.56 eV is the correction for the cell's size, mostly for the ions' polarisation beyond it. The motion and its forces are only those within the cell. By the forces that set off that motion, the phonons' mean energy is 50 meV, and so the Huang–Rhys factor is 45. That makes the band 0.79 eV wide at half its height in the cold, and 0.92 eV at 300 K. The two states' parabolas cross 1.4 eV up, which is the classical barrier to capture without light. Any error in HSE06's gap passes into these energies.", "At a charge of +1 at least one starting structure didn't settle, or rearranged the whole cell, and is left out.", "At a charge of +3 it has moved so far that it is really an interstitial beside a vacancy. Only the nearest neighbours are listed, so longer bonds may be left out.", "The remaining notes are on the crystal's structure and ground state.", "The crystal lies 9 meV per atom above another structure of this formula, one built by analogy with a form of BaZrF₆, in space group P2_1/c."]}, "run_times": {"this_property": ["Our DFT code, r²SCAN single point (16 atoms, 48 k-points): 10 s on 4 vCPUs (AMD EPYC).", "Our DFT code, HSE06 single point with band energies (16 atoms, 36 k-points, bands at 4 k-points): 68 s on 16 vCPUs (AMD EPYC).", "Our DFT code, r²SCAN single point with band energies (16 atoms, 90 k-points, bands at 4 k-points): 14 s on 4 vCPUs (AMD EPYC).", "Our DFT code, r²SCAN DFPT Γ-point phonons, permittivity and Born charges with their ground state (16 atoms, 48 k-points, further k-points of its own for the field's response): 31 s on 16 vCPUs (AMD EPYC).", "pydefect, finite-size charge corrections, 21 runs: 2 to 3 s each on 4 vCPUs, summing to 52 s.", "Its runs, timed or not, include those on the perfect crystal, and any on an element, but not those behind its hull of competing phases."]}}